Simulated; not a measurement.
{"material": "amorphous SiO₂/largely crystalline HfO₂ with an oxide layer of 50% Eu and 50% Rb", "family": "dipole layers between amorphous silica and largely crystalline hafnia", "design": {"dopant": "Eu", "codopant": "Rb", "share": 50}, "added_cations_1e14_per_cm2": {"Eu": 3.63, "Rb": 3.63}, "method": "Learned potentials made this structure. NEP89 quenched the two films, and PET-MAD relaxed them, and then, with every mass set to 25 u, melted the middle of the stack at 5000 K, held it at 3200 K for 4.5 ps, cooled it to 1400 K in 9 ps and then to 100 K, and relaxed it. r²SCAN in VASP at 420 eV (PAW, Γ point, dipole correction) then relaxed it for up to 12 steps, towards 0.12 eV/Å. Atoms tagged 0 stayed where the potentials put them, and those tagged 2 moved as one body. A threshold shift is the vacuum step of a blank, which is the same stack with a layer of HfO₂, less this stack's. The learned potential is poor for open 4f shells, so it melted Y in place of Eu, and only the DFT relaxation tells the two apart. There Eu is trivalent, with its 4f electrons held in the core, so their levels are left out of the gap. Our DFT code has no PAW file of Eu, Gd or Yb with 4f in the core, so VASP calculated these cells. The undoped ones are our DFT code's.", "check_against_measurements": "This method missed its check: for six elements, differences between mean shifts were 0.32 V off, where 0.25 was allowed and predicting no change gives 0.44. That supports a large change's direction, and not its size. The other quantities are unchecked. No measured shift was compared for Eu. No measured shift was compared for Rb.", "limits": "There is no silicon channel, gate metal or fixed charge, and the layer was put at the interface by hand. The potentials have no explicit long-range electrostatics. PET-MAD's energies favour large dipoles more than r²SCAN's do, so it probably exaggerates differences between layers. The slab's free faces can set its gap. The melt's height is fixed by an assumed volume for each oxide, which the added thickness mostly repeats.", "note": "This is one small glass. Its step scatters from glass to glass by 0.6 to 1.2 V, depending on the layer, so only the mean of many is a prediction. A state's shares are of its weight inside VASP's PAW spheres, and another division would give other shares.", "zero_of_the_shifts": "The blank only adds HfO₂ to HfO₂, which should shift nothing, yet its vacuum step lies 0.26 ± 0.05 V from that of the stack with no layer, for an unknown cause. So the zero of these shifts is unsure by about that much, and those from the blank were mostly more negative than the measured ones.", "threshold_shift_of_all_cells_V": {"mean": -1.35, "standard_error": 0.097, "cells": 124, "mean_from_the_stack_with_no_layer": -1.085}, "r2SCAN": {"vacuum_step_hafnia_less_silica_eV": -0.329, "slab_gap_eV": 3.595, "highest_filled_state_shares": {"Si": 0.01, "O": 0.82, "Hf": 0.01, "Rb": 0.0, "Eu": 0.16}, "lowest_empty_state_shares": {"Si": 0.03, "O": 0.21, "Hf": 0.32, "Rb": 0.02, "Eu": 0.43}, "threshold_shift_V": -0.919, "largest_force_left_eV_per_angstrom": 0.309, "dopants": {"Eu": {"effective_coordination_number": 4.55, "oxygen_bond_angstrom": 2.236, "share_of_its_oxygens_on_Si": 0.47, "share_of_its_oxygens_on_Hf": 0.47}, "Rb": {"effective_coordination_number": 6.02, "oxygen_bond_angstrom": 2.955, "share_of_its_oxygens_on_Si": 0.65, "share_of_its_oxygens_on_Hf": 0.31}}, "Si_O_Si_bridges": 44, "oxygens_on_one_Si": 8, "O_O_bonds": 0}, "structure_from_the_learned_potentials": {"cell_angstrom": [10.5, 10.5, 29.0], "elements": "Si O O O O O O Si O Si O O Si O Si Si O O O O O O O Si O Si Si Si O Si O O Si O Si O O O Si Si O O O O O O Si Si O O O O O O Si Si O O O O O Si Si O O O O Si O Si O Si Hf O O Hf O O Hf Hf Hf O O Hf O O Hf O O O O O O Hf Hf O O Hf O O O O O O O O Hf O O Hf O O Hf Hf O O Hf O O O O O O Hf O Hf O O O Hf O O O Hf Hf Hf Hf O O O O O Hf Hf O Rb Rb O O O Eu Rb Rb Eu O O O O Eu Eu", "tags": "1110101010101110100110010101011000111110100101100001110011010011010000012111122211122211212122121112111211122212212212112221211112122121212122221111111111111111", "positions_angstrom": [[7.684, 3.325, 13.402], [2.381, 10.364, 11.26], [8.161, 7.134, 16.169], [4.388, 4.452, 5.999], [2.505, 7.687, 11.561], [7.135, 4.186, 5.932], [2.918, 1.17, 13.322], [8.097, 5.47, 6.307], [8.204, 4.862, 12.857], [2.338, 1.19, 5.743], [6.445, 1.464, 9.761], [5.652, 2.505, 7.376], [5.537, 7.42, 9.576], [6.981, 6.681, 9.733], [8.973, 5.107, 11.422], [0.326, 8.301, 8.368], [8.189, 9.206, 11.218], [5.387, 7.601, 7.976], [7.51, 8.94, 6.91], [6.325, 0.216, 12.1], [3.991, 5.858, 12.65], [2.685, 3.723, 7.711], [7.8, 0.941, 7.5], [1.268, 3.795, 10.71], [9.202, 10.196, 5.354], [5.964, 1.619, 11.356], [0.176, 9.542, 5.686], [3.248, 6.258, 11.281], [9.549, 5.746, 5.606], [2.905, 1.429, 11.673], [9.198, 6.716, 11.509], [5.148, 8.707, 5.714], [6.307, 1.23, 8.148], [0.181, 9.492, 7.3], [1.757, 8.955, 10.896], [8.909, 2.344, 13.588], [9.523, 8.144, 9.295], [4.328, 6.503, 10.098], [7.34, 5.281, 9.01], [5.132, 10.328, 5.971], [8.03, 4.485, 10.248], [1.743, 5.409, 5.771], [5.978, 4.854, 8.212], [2.228, 5.114, 10.734], [0.517, 6.892, 7.578], [3.063, 1.713, 9.665], [3.848, 5.958, 14.302], [0.481, 6.482, 6.004], [0.49, 7.967, 5.218], [2.345, 2.781, 5.285], [3.814, 0.568, 5.425], [5.672, 8.724, 10.532], [1.595, 8.658, 9.307], [10.351, 4.317, 11.359], [2.765, 4.144, 6.141], [6.256, 7.944, 6.646], [6.79, 2.782, 12.149], [6.654, 8.256, 13.083], [8.501, 5.274, 7.882], [4.458, 1.982, 11.572], [6.557, 0.323, 5.308], [7.849, 10.387, 6.239], [6.649, 9.167, 11.775], [0.22, 8.915, 11.52], [1.267, 0.123, 5.113], [0.933, 3.07, 9.283], [5.297, 0.058, 7.596], [2.272, 2.344, 8.456], [1.971, 1.234, 7.326], [5.749, 4.013, 6.822], [7.004, 6.656, 6.027], [9.392, 8.206, 10.898], [9.956, 2.126, 23.451], [4.321, 5.702, 18.073], [7.101, 3.916, 20.282], [0.408, 5.636, 19.764], [9.544, 9.057, 18.113], [3.558, 3.874, 23.878], [2.116, 7.373, 22.356], [4.706, 5.623, 23.444], [3.046, 3.93, 18.511], [7.082, 7.296, 19.967], [4.557, 7.335, 20.058], [9.954, 5.625, 23.46], [5.956, 5.624, 21.859], [5.998, 0.372, 23.826], [0.528, 2.103, 19.734], [1.848, 3.894, 20.233], [8.806, 7.376, 23.887], [3.161, 0.445, 16.33], [8.81, 0.382, 23.886], [1.814, 0.305, 20.182], [8.807, 3.874, 23.882], [4.705, 9.12, 23.45], [0.392, 9.119, 19.719], [0.706, 9.118, 21.875], [7.07, 2.228, 18.233], [8.406, 3.872, 18.72], [9.632, 2.366, 18.038], [0.749, 3.876, 23.824], [6.905, 5.251, 18.064], [4.597, 3.776, 19.807], [1.801, 5.625, 18.234], [3.234, 9.122, 22.062], [9.821, 7.351, 19.886], [1.764, 8.97, 18.208], [3.106, 7.34, 18.639], [8.485, 2.126, 22.062], [0.75, 0.375, 23.824], [7.371, 7.375, 22.353], [9.841, 3.861, 20.126], [3.558, 7.373, 23.877], [9.957, 9.124, 23.462], [5.721, 5.628, 19.711], [8.484, 9.127, 22.075], [3.23, 5.623, 22.061], [8.365, 0.312, 18.264], [0.712, 2.124, 21.869], [4.601, 0.569, 19.423], [7.05, 0.359, 20.201], [0.704, 5.628, 21.873], [3.237, 2.122, 22.068], [5.999, 3.88, 23.825], [5.829, 2.095, 19.791], [3.558, 0.371, 23.881], [5.711, 9.127, 19.661], [2.007, 2.116, 18.348], [4.29, 8.945, 18.15], [4.166, 3.056, 17.1], [7.372, 0.376, 22.358], [1.851, 7.344, 20.235], [8.483, 5.626, 22.072], [5.998, 7.37, 23.82], [8.386, 7.407, 18.18], [7.369, 3.876, 22.353], [2.97, 0.166, 18.213], [4.705, 2.123, 23.457], [9.822, 0.427, 19.765], [5.959, 2.13, 21.874], [9.49, 5.535, 18.169], [0.748, 7.375, 23.834], [5.959, 9.119, 21.868], [2.12, 3.873, 22.352], [2.121, 0.372, 22.354], [7.111, 3.807, 14.862], [9.492, 1.346, 10.835], [1.73, 9.387, 14.431], [1.755, 2.638, 11.715], [7.02, 9.178, 18.159], [5.367, 6.314, 14.932], [2.883, 2.314, 15.152], [5.774, 9.764, 15.599], [0.58, 5.657, 15.657], [7.343, 6.619, 14.295], [0.897, 2.843, 15.51], [2.759, 6.97, 14.815], [8.523, 0.449, 16.34], [3.728, 4.426, 14.866], [9.452, 2.219, 15.696], [5.508, 4.531, 16.353]]}, "structure_after_r2SCAN": {"cell_angstrom": [10.5, 10.5, 29.0], "elements": "Si O O O O O O Si O Si O O Si O Si Si O O O O O O O Si O Si Si Si O Si O O Si O Si O O O Si Si O O O O O O Si Si O O O O O O Si Si O O O O O Si Si O O O O Si O Si O Si Hf O O Hf O O Hf Hf Hf O O Hf O O Hf O O O O O O Hf Hf O O Hf O O O O O O O O Hf O O Hf O O Hf Hf O O Hf O O O O O O Hf O Hf O O O Hf O O O Hf Hf Hf Hf O O O O O Hf Hf O Rb Rb O O O Eu Rb Rb Eu O O O O Eu Eu", "tags": "1110101010101110100110010101011000111110100101100001110011010011010000012111122211122211212122121112111211122212212212112221211112122121212122221111111111111111", "positions_angstrom": [[7.728, 3.034, 13.186], [2.259, 10.333, 10.818], [8.11, 6.483, 15.948], [4.388, 4.452, 5.999], [2.571, 7.642, 11.59], [7.135, 4.186, 5.932], [2.693, 0.618, 13.081], [8.097, 5.47, 6.307], [8.244, 4.618, 12.804], [2.338, 1.19, 5.743], [6.414, 1.389, 9.749], [5.652, 2.505, 7.376], [5.539, 7.39, 9.572], [6.981, 6.636, 9.758], [8.993, 4.956, 11.376], [0.326, 8.301, 8.368], [8.192, 9.032, 11.339], [5.387, 7.601, 7.976], [7.51, 8.94, 6.91], [6.4, 0.146, 12.09], [3.866, 5.649, 12.656], [2.685, 3.723, 7.711], [7.8, 0.941, 7.5], [1.305, 3.708, 10.708], [9.202, 10.196, 5.354], [5.912, 1.494, 11.325], [0.176, 9.542, 5.686], [3.241, 6.173, 11.275], [9.549, 5.746, 5.606], [2.839, 1.241, 11.545], [9.201, 6.565, 11.464], [5.148, 8.707, 5.714], [6.307, 1.23, 8.148], [0.181, 9.492, 7.3], [1.763, 8.834, 10.852], [8.902, 1.981, 13.145], [9.509, 8.182, 9.295], [4.362, 6.45, 10.136], [7.342, 5.249, 9.014], [5.132, 10.328, 5.971], [8.028, 4.382, 10.203], [1.743, 5.409, 5.771], [5.978, 4.854, 8.212], [2.207, 5.068, 10.669], [0.517, 6.892, 7.578], [3.167, 1.793, 9.628], [3.692, 5.456, 14.301], [0.481, 6.482, 6.004], [0.49, 7.967, 5.218], [2.345, 2.781, 5.285], [3.814, 0.568, 5.425], [5.684, 8.731, 10.469], [1.624, 8.433, 9.287], [10.378, 4.198, 11.335], [2.765, 4.144, 6.141], [6.256, 7.944, 6.646], [6.655, 2.756, 12.014], [6.421, 8.107, 13.022], [8.501, 5.274, 7.882], [4.403, 1.711, 11.645], [6.557, 0.323, 5.308], [7.849, 10.387, 6.239], [6.617, 9.078, 11.778], [0.247, 8.741, 11.519], [1.267, 0.123, 5.113], [0.933, 2.984, 9.281], [5.297, 0.058, 7.596], [2.272, 2.344, 8.456], [1.971, 1.234, 7.326], [5.749, 4.013, 6.822], [7.004, 6.656, 6.027], [9.389, 8.083, 10.905], [9.672, 1.35, 23.069], [4.079, 4.92, 17.766], [6.842, 3.135, 19.921], [0.181, 4.853, 19.397], [9.272, 8.3, 17.829], [3.274, 3.098, 23.496], [1.831, 6.597, 21.974], [4.422, 4.846, 23.062], [2.802, 3.176, 18.195], [6.81, 6.56, 19.711], [4.286, 6.6, 19.653], [9.67, 4.849, 23.077], [5.672, 4.848, 21.477], [5.714, -0.404, 23.443], [0.242, 1.33, 19.384], [1.581, 3.146, 19.872], [8.522, 6.6, 23.504], [2.815, -0.238, 16.051], [8.525, -0.394, 23.504], [1.56, -0.483, 19.814], [8.523, 3.097, 23.499], [4.421, 8.344, 23.067], [0.151, 8.337, 19.37], [0.421, 8.342, 21.492], [6.743, 1.624, 17.782], [8.163, 3.128, 18.411], [9.318, 1.539, 17.783], [0.465, 3.1, 23.442], [6.724, 4.644, 17.816], [4.35, 3.025, 19.482], [1.562, 4.846, 17.872], [2.949, 8.346, 21.68], [9.569, 6.563, 19.535], [1.487, 8.212, 17.831], [2.845, 6.583, 18.213], [8.201, 1.35, 21.68], [0.465, -0.401, 23.442], [7.087, 6.599, 21.97], [9.593, 3.088, 19.791], [3.274, 6.597, 23.494], [9.672, 8.348, 23.079], [5.44, 4.907, 19.394], [8.2, 8.351, 21.693], [2.946, 4.847, 21.678], [8.143, -0.504, 17.952], [0.428, 1.348, 21.486], [4.355, -0.173, 19.065], [6.807, -0.357, 19.786], [0.42, 4.852, 21.49], [2.952, 1.346, 21.685], [5.715, 3.104, 23.442], [5.576, 1.364, 19.394], [3.274, -0.405, 23.498], [5.43, 8.382, 19.301], [1.751, 1.368, 18.043], [4.011, 8.221, 17.801], [3.946, 2.29, 16.818], [7.088, -0.4, 21.976], [1.597, 6.573, 19.836], [8.199, 4.85, 21.689], [5.714, 6.594, 23.438], [8.135, 6.613, 17.956], [7.085, 3.1, 21.97], [2.691, -0.59, 17.923], [4.42, 1.347, 23.074], [9.587, -0.364, 19.454], [5.674, 1.354, 21.492], [9.27, 4.742, 17.844], [0.464, 6.599, 23.452], [5.675, 8.343, 21.485], [1.836, 3.097, 21.969], [1.837, -0.404, 21.971], [7.206, 3.22, 14.719], [9.557, 1.133, 10.586], [1.314, 8.693, 14.463], [1.821, 2.564, 11.714], [6.761, 8.376, 17.838], [5.234, 5.736, 14.884], [2.561, 1.732, 14.943], [5.346, 9.248, 15.41], [0.258, 5.013, 15.357], [7.145, 6.324, 14.101], [0.558, 2.258, 15.359], [2.611, 6.395, 14.978], [8.256, -0.327, 16.021], [3.567, 3.862, 14.633], [9.076, 1.563, 15.389], [5.397, 3.763, 16.121]]}, "run_times": ["melt and quench of 2 cells with the learned potential PET-MAD, 64 runs (160 atoms): 1,997 to 6,272 s each on 4 vCPUs (AMD EPYC, Intel Xeon).", "r²SCAN relaxation in VASP, 124 runs (160 atoms): 859 to 5,820 s each on 16 vCPUs (AMD EPYC, Intel Xeon).", "HSE06 single point in VASP, 4 runs (160 atoms): 1,174 to 1,704 s each on 16 vCPUs (AMD EPYC).", "r²SCAN relaxation in VASP, with no result as it passed its time limit: 24,004 s on 16 vCPUs (AMD EPYC)."]}